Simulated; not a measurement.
{"formula": "K3ScMo3O12", "space_group": "Pca2_1", "property": "electric field gradients and quadrupole couplings", "method": {"name": "r²SCAN", "program": "dft", "known_error": "In our tests on 74 crystals, 83 quadrupole couplings of various elements lay typically 10% from the measured ones, and within 25% four times in five, though small ones can be far off."}, "notes": ["The gradients are for atoms at rest. Vzz is the tensor's principal value of largest size. A coupling is the size of eQVzz/h, for the isotope's tabulated quadrupole moment Q (Stone, IAEA, INDC(NDS)-0833, 2021). A site's number counts its element's sites in the structure's order.", "The remaining notes are on the crystal's structure and ground state.", "In a wide-gap oxide of Ti, V, Nb, Ta, Mo or W, the gap in r²SCAN is typically 0 to 15% below the measured edge of absorption, by our tests."], "caution": "Some of these results are doubtful; see the notes after them.", "structure": {"cell": {"a": 10.895, "b": 9.346, "c": 13.682}, "sites": [["K", "4a", 0.0176, 0.0278, 0], ["K", "4a", 0.2237, 0.6815, 0.0143], ["K", "4a", 0.2294, 0.0451, 0.7173], ["Sc", "4a", 0.2615, 0.4342, 0.2658], ["Mo", "4a", 0.0378, 0.7534, 0.7534], ["Mo", "4a", 0.0581, 0.7516, 0.2661], ["Mo", "4a", 0.1695, 0.3166, 0.5129], ["O", "4a", 0.0158, 0.2761, 0.4955], ["O", "4a", 0.0783, 0.8813, 0.1751], ["O", "4a", 0.0692, 0.8998, 0.8279], ["O", "4a", 0.1266, 0.8129, 0.3733], ["O", "4a", 0.1257, 0.2752, 0.2461], ["O", "4a", 0.1034, 0.2745, 0.7859], ["O", "4a", 0.1165, 0.5994, 0.7982], ["O", "4a", 0.0971, 0.7992, 0.6386], ["O", "4a", 0.1317, 0.5905, 0.2276], ["O", "4a", 0.1876, 0.4266, 0.619], ["O", "4a", 0.2242, 0.4249, 0.4139], ["O", "4a", 0.2488, 0.155, 0.5265]], "relaxed_in": "r²SCAN", "starting_structure": "a measured one from the Crystallography Open Database"}, "values": {"sites": {"K1": {"Vzz_1e21_V_per_m2": 1.54, "asymmetry": 0.83, "isotope": "39K", "quadrupole_coupling_size_MHz": 2.24, "highest_NQR_line_MHz": 1.24}, "K2": {"Vzz_1e21_V_per_m2": -1.44, "asymmetry": 0.86, "isotope": "39K", "quadrupole_coupling_size_MHz": 2.1, "highest_NQR_line_MHz": 1.17}, "K3": {"Vzz_1e21_V_per_m2": 2.48, "asymmetry": 0.18, "isotope": "39K", "quadrupole_coupling_size_MHz": 3.62, "highest_NQR_line_MHz": 1.82}, "Sc": {"Vzz_1e21_V_per_m2": -1.06, "asymmetry": 0.44, "Vzz_axis": "towards a neighbouring O", "isotope": "45Sc", "quadrupole_coupling_size_MHz": 5.66, "highest_NQR_line_MHz": 1.19}, "Mo1": {"Vzz_1e21_V_per_m2": 4.02, "asymmetry": 0.79, "isotope": "95Mo", "quadrupole_coupling_size_MHz": 2.14, "highest_NQR_line_MHz": 0.586}, "Mo2": {"Vzz_1e21_V_per_m2": -2.09, "asymmetry": 0.4, "isotope": "95Mo", "quadrupole_coupling_size_MHz": 1.11, "highest_NQR_line_MHz": 0.324}, "Mo3": {"Vzz_1e21_V_per_m2": -3.47, "asymmetry": 0.84, "isotope": "95Mo", "quadrupole_coupling_size_MHz": 1.85, "highest_NQR_line_MHz": 0.502}, "O1": {"Vzz_1e21_V_per_m2": -1.65, "asymmetry": 0.15, "isotope": "17O", "quadrupole_coupling_size_MHz": 1.02, "highest_NQR_line_MHz": 0.306}, "O2": {"Vzz_1e21_V_per_m2": -1.89, "asymmetry": 0.57, "isotope": "17O", "quadrupole_coupling_size_MHz": 1.17, "highest_NQR_line_MHz": 0.333}, "O3": {"Vzz_1e21_V_per_m2": -1.6, "asymmetry": 0.8, "isotope": "17O", "quadrupole_coupling_size_MHz": 0.99, "highest_NQR_line_MHz": 0.271}, "O4": {"Vzz_1e21_V_per_m2": 1.08, "asymmetry": 0.79, "isotope": "17O", "quadrupole_coupling_size_MHz": 0.668, "highest_NQR_line_MHz": 0.183}, "O5": {"Vzz_1e21_V_per_m2": 2.99, "asymmetry": 0.24, "isotope": "17O", "quadrupole_coupling_size_MHz": 1.85, "highest_NQR_line_MHz": 0.549}, "O6": {"Vzz_1e21_V_per_m2": 2.88, "asymmetry": 0.41, "isotope": "17O", "quadrupole_coupling_size_MHz": 1.78, "highest_NQR_line_MHz": 0.518}, "O7": {"Vzz_1e21_V_per_m2": 2.65, "asymmetry": 0.35, "isotope": "17O", "quadrupole_coupling_size_MHz": 1.64, "highest_NQR_line_MHz": 0.481}, "O8": {"Vzz_1e21_V_per_m2": -1.38, "asymmetry": 0.83, "isotope": "17O", "quadrupole_coupling_size_MHz": 0.852, "highest_NQR_line_MHz": 0.232}, "O9": {"Vzz_1e21_V_per_m2": 2.49, "asymmetry": 0.35, "isotope": "17O", "quadrupole_coupling_size_MHz": 1.54, "highest_NQR_line_MHz": 0.452}, "O10": {"Vzz_1e21_V_per_m2": 2.7, "asymmetry": 0.49, "isotope": "17O", "quadrupole_coupling_size_MHz": 1.67, "highest_NQR_line_MHz": 0.481}, "O11": {"Vzz_1e21_V_per_m2": 2.77, "asymmetry": 0.48, "isotope": "17O", "quadrupole_coupling_size_MHz": 1.72, "highest_NQR_line_MHz": 0.494}, "O12": {"Vzz_1e21_V_per_m2": -1.57, "asymmetry": 0.19, "isotope": "17O", "quadrupole_coupling_size_MHz": 0.973, "highest_NQR_line_MHz": 0.29}}}, "ground_state": {"method": "r²SCAN", "program": "dft", "energy_above_hull_meV_per_atom": 1, "magnetic_order": "none"}, "notes_on_the_results": {"notes": ["Where the asymmetry is near 1, Vzz's sign and axis say little.", "The remaining notes are on the crystal's structure and ground state.", "The crystal's relaxation moved far from the starting structure."]}, "run_times": {"this_property": ["r²SCAN single point with electric field gradients (76 atoms, 36 k-points): 77 s on 16 vCPUs (AMD EPYC)."]}}